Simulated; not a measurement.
{"formula": "C12H32CaO19", "space_group": "C2", "property": "relaxed structure and formation energy", "method": {"name": "r²SCAN+rVV10", "program": "dft", "known_error": "On molecular and organic crystals with hydrogen in our tests, none with a Hubbard U, it put 14 formation energies 0.1 eV per atom below their measured enthalpies, and made volumes 5% too small, on average. Its competing phases and elements may have used any of our builds. Put on one zero, their energies agreed within 0.13 meV per atom in nine of ten, but about one magnetic run in fifty ended in another state."}, "notes": ["DFT took every step of the relaxation. No distortion of lower symmetry was looked for, except any that an order of spins or orbitals brings, so the crystal may be unstable against one.", "The hull is built from a list of measured and predicted phases of these elements, in the same method. Most of those were relaxed by a learned potential and then loosely by DFT, which in a few left the potential's cell as it was.", "The formation energy leaves out zero-point energy, which matters with so much hydrogen.", "The cohesive energy is relative to free atoms, and not to free molecules.", "An organic compound can lie far above the hull and still keep, since its bonds change only over high barriers.", "The groups are judged by their atoms' distances, and leave out bonds to metals.", "A label such as H1 counts that element's sites, in the structure's order.", "The formation energy is relative to fcc Ca, H₂ molecules, graphite and O₂ molecules.", "Our list of phases has no other structure of this formula, so none was compared.", "In a crystal of molecules, the gap in r²SCAN+rVV10 was typically 35 to 45% narrower than by G₀W₀ in our tests."], "caution": "Some of these results are doubtful; see the notes after them.", "values": {"formation_energy_eV_per_atom": -0.848, "energy_above_hull_meV_per_atom": 148, "cohesive_energy_eV_per_atom": 4.34, "band_gap_eV": 5.18, "gap_is_direct": false, "least_direct_gap_eV": 5.27, "density_g_per_cm3": 1.73, "volume_Å3_per_atom": 7.79, "magnetic_order": "none", "covalent_groups_of_non_metals_per_formula_unit": {"H2O": 5, "C6H11O7": 2}, "dimensions_of_bonding": 0, "is_polar": true, "nearest_neighbours_Å": {"H–O": 0.97, "H–C": 1.09, "C–O": 1.26, "Ca–O": 2.35}, "neighbours": {"Ca": "7 O (3 at 2.35, 2 at 2.39 and 2 at 2.42 Å) [CaO₇ pentagonal bipyramid]", "H1, H3, H5, H6, H7, H9, H14 and H16": "1 O at 0.97 to 0.99 Å, facing 1 O at 1.76 to 1.86 Å (O–H···O 143 to 174°)", "H2, H8, H10, H11, H13 and H15": "1 C at 1.09 to 1.10 Å", "H4": "1 O at 0.97 Å, facing 1 O at 2.38 Å (O–H···O 161°)", "H12": "1 O at 0.99 Å, facing 1 O at 1.66 Å (O–H···O 167°)", "C1": "2 H at 1.09 Å (108° apart), 1 O at 1.42 Å and 1 C at 1.51 Å (O–C–C 110°)", "C2, C3, C4 and C5": "1 H at 1.09 to 1.10 Å, 1 O at 1.42 to 1.43 Å and 2 C at 1.51 to 1.53 Å", "C6": "2 O at 1.26 and 1.27 Å (124° apart) and 1 C at 1.52 Å", "O1 and O2": "2 H at 0.97 to 0.98 Å (109 to 110° apart) and 1 Ca at 2.35 Å", "O3": "2 H at 0.97 and 0.98 Å (106° apart)", "O4, O7, O9 and O10": "1 H at 0.98 to 0.99 Å and 1 C at 1.42 to 1.43 Å", "O5": "1 H at 0.98 Å, 1 C at 1.43 Å and 1 Ca at 2.42 Å", "O6": "1 C at 1.27 Å", "O8": "1 C at 1.26 Å and 1 Ca at 2.39 Å"}, "lowest_mixture_of_other_formulas": [{"formula": "H2O", "space_group": "R-3", "share_of_atoms": 0.469, "formation_energy_eV_per_atom": -1.067, "structure_is_from": "the Materials Project"}, {"formula": "CaCO3·6H2O", "space_group": "C2/c", "share_of_atoms": 0.359, "formation_energy_eV_per_atom": -1.38, "structure_is_from": "the Materials Project"}, {"formula": "C", "share_of_atoms": 0.172}], "energy_above_that_mixture_meV_per_atom": 148, "lower_form_from_a_second_start": {"space_group": "C2", "cell": {"a": 12.174, "b": 7.5, "c": 11.155, "beta": 99.84}, "sites": [["Ca", "2a", 0, 0.0047, 0], ["H", "4c", 0.0326, 0.9013, 0.2509], ["H", "4c", 0.051, 0.2886, 0.3294], ["H", "4c", 0.0451, 0.3917, 0.9557], ["H", "4c", 0.1056, 0.6686, 0.5985], ["H", "4c", 0.1014, 0.3469, 0.5421], ["H", "4c", 0.0945, 0.55, 0.7089], ["H", "4c", 0.0998, 0.9177, 0.7876], ["H", "4c", 0.1041, 0.5097, 0.2029], ["H", "4c", 0.1204, 0.6692, 0.9741], ["H", "4c", 0.1696, 0.5417, 0.4257], ["H", "4c", 0.1729, 0.155, 0.3483], ["H", "4c", 0.1467, 0.0129, 0.5511], ["H", "4c", 0.1753, 0.2029, 0.719], ["H", "4c", 0.2061, 0.8114, 0.3922], ["H", "4c", 0.2148, 0.1919, 0.9329], ["H", "4c", 0.2187, 0.2859, 0.1497], ["C", "4c", 0.1346, 0.2723, 0.3826], ["C", "4c", 0.2033, 0.4377, 0.3731], ["C", "4c", 0.193, 0.5072, 0.2427], ["C", "4c", 0.2269, 0.7671, 0.1108], ["C", "4c", 0.2361, 0.6989, 0.241], ["C", "4c", 0.2404, 0.4625, 0.8868], ["O", "2a", 0, 0.3169, 0], ["O", "4c", 0.0278, 0.9685, 0.7976], ["O", "4c", 0.0758, 0.5553, 0.6205], ["O", "4c", 0.1292, 0.2386, 0.5074], ["O", "4c", 0.1167, 0.7466, 0.0446], ["O", "4c", 0.1377, 0.5014, 0.8705], ["O", "4c", 0.1738, 0.8132, 0.3062], ["O", "4c", 0.1823, 0.0755, 0.1006], ["O", "4c", 0.1841, 0.8986, 0.5722], ["O", "4c", 0.2537, 0.4032, 0.1702]]}}, "structure": {"cell": {"a": 12.46, "b": 7.601, "c": 10.568, "beta": 94.82}, "sites": [["Ca", "2a", 0, 0.0105, 0], ["H", "4c", 0.0189, 0.9114, 0.2618], ["H", "4c", 0.0623, 0.2538, 0.3275], ["H", "4c", 0.0506, 0.3938, 0.9583], ["H", "4c", 0.001, 0.6102, 0.6219], ["H", "4c", 0.0854, 0.314, 0.5514], ["H", "4c", 0.0918, 0.5318, 0.7136], ["H", "4c", 0.1076, 0.9215, 0.7743], ["H", "4c", 0.1, 0.4957, 0.2105], ["H", "4c", 0.1199, 0.6739, 0.9744], ["H", "4c", 0.1593, 0.5176, 0.4425], ["H", "4c", 0.1881, 0.1451, 0.354], ["H", "4c", 0.1588, 0.012, 0.5597], ["H", "4c", 0.2012, 0.2136, 0.7095], ["H", "4c", 0.1758, 0.8144, 0.4075], ["H", "4c", 0.2261, 0.2006, 0.9348], ["H", "4c", 0.2187, 0.293, 0.1454], ["C", "4c", 0.1385, 0.2517, 0.3868], ["C", "4c", 0.1968, 0.4252, 0.3798], ["C", "4c", 0.1853, 0.5027, 0.2457], ["C", "4c", 0.2141, 0.7729, 0.1137], ["C", "4c", 0.2165, 0.6979, 0.2477], ["C", "4c", 0.2533, 0.466, 0.8843], ["O", "2a", 0, 0.3202, 0], ["O", "4c", 0.0382, 0.9751, 0.7876], ["O", "4c", 0.0586, 0.5249, 0.6267], ["O", "4c", 0.1207, 0.213, 0.5152], ["O", "4c", 0.1106, 0.7526, 0.0465], ["O", "4c", 0.1538, 0.5023, 0.8703], ["O", "4c", 0.1432, 0.7904, 0.3212], ["O", "4c", 0.173, 0.0793, 0.1039], ["O", "4c", 0.1937, 0.8965, 0.5733], ["O", "4c", 0.2491, 0.4113, 0.162]], "relaxed_in": "r²SCAN+rVV10", "before_relaxation": {"source": "a measured one from the Crystallography Open Database", "space_group": "C2", "cell": {"a": 12.426, "b": 7.656, "c": 11.094, "beta": 102.07}, "sites": [["Ca", "2a", 0, 0, 0], ["H", "4c", 0.0131, 0.8784, 0.2446], ["H", "4c", 0.0436, 0.2892, 0.3115], ["H", "4c", 0.044, 0.3869, 0.9633], ["H", "4c", 0.0491, 0.7047, 0.6786], ["H", "4c", 0.0814, 0.2956, 0.534], ["H", "4c", 0.0842, 0.5322, 0.6299], ["H", "4c", 0.1035, 0.9397, 0.794], ["H", "4c", 0.1079, 0.51, 0.1985], ["H", "4c", 0.1257, 0.6708, 0.9774], ["H", "4c", 0.1397, 0.5172, 0.4138], ["H", "4c", 0.155, 0.1885, 0.3271], ["H", "4c", 0.1589, 0.0055, 0.5395], ["H", "4c", 0.1906, 0.1947, 0.7136], ["H", "4c", 0.2146, 0.8236, 0.3866], ["H", "4c", 0.2182, 0.2107, 0.9232], ["H", "4c", 0.2231, 0.2919, 0.1677], ["C", "4c", 0.1169, 0.2753, 0.3624], ["C", "4c", 0.1811, 0.4443, 0.3715], ["C", "4c", 0.1842, 0.5148, 0.2434], ["C", "4c", 0.2278, 0.7673, 0.1155], ["C", "4c", 0.2323, 0.7007, 0.2465], ["C", "4c", 0.2393, 0.4602, 0.882], ["O", "2a", 0, 0.3112, 0], ["O", "4c", 0.032, 0.9684, 0.8008], ["O", "4c", 0.0765, 0.6571, 0.6127], ["O", "4c", 0.1053, 0.2187, 0.4821], ["O", "4c", 0.1194, 0.7483, 0.0414], ["O", "4c", 0.1374, 0.4948, 0.8607], ["O", "4c", 0.1703, 0.8148, 0.3074], ["O", "4c", 0.185, 0.0712, 0.0983], ["O", "4c", 0.2102, 0.9154, 0.5554], ["O", "4c", 0.2484, 0.4085, 0.18]]}}, "measured": ["The calculation began from the structure of COD 2004820 (Wieczorek et al., Acta Crystallographica C, 1996, doi:10.1107/S0108270195011930)."], "notes_on_the_results": {"notes": ["The crystal's relaxation moved far from the starting structure.", "The strongest bonds, judged by their lengths, form separate CaH₂₈C₁₂O₁₇ and H₂O groups, and the shortest contact between those is H–O at 1.66 Å. That joins two of one kind of part, and not parts of different kinds. Between atoms other than H it is O–O at 2.63 Å.", "Started from a learned potential's guess instead, DFT relaxes the crystal into another form, with space group C2 and 7.84 Å³ per atom, which is 5 meV per atom lower, and which the energy above the hull doesn't count.", "Neighbours in that form: Ca has 7 O at 2.34 to 2.40 Å [CaO₇ pentagonal bipyramid]. H1, H3, H5, H6, H7 and H12 have 1 O at 0.97 to 0.98 Å, and face 1 O at 1.76 to 1.85 Å (O–H···O 151 to 172°). H2, H8, H10, H11, H13 and H15 have 1 C at 1.09 to 1.10 Å. H4 and H14 have 1 O at 0.97 Å, and face 1 O at 2.02 to 2.17 Å (O–H···O 145 to 172°). H9 and H16 have 1 O at 0.98 to 0.99 Å, and face 1 O at 1.70 to 1.75 Å (O–H···O 168 to 169°). C1 has 2 H at 1.09 Å (108° apart), 1 O at 1.43 Å and 1 C at 1.51 Å (O–C–C 109°). C2, C3, C4 and C5 have 1 H at 1.09 to 1.10 Å, 1 O at 1.42 to 1.43 Å and 2 C at 1.51 to 1.53 Å. C6 has 2 O at 1.26 and 1.27 Å (124° apart) and 1 C at 1.52 Å. O1 and O2 have 2 H at 0.98 Å (110° apart) and 1 Ca at 2.34 to 2.36 Å. O3 has 2 H at 0.97 Å (105° apart). O4, O7, O9 and O10 have 1 H at 0.97 to 0.99 Å and 1 C at 1.42 to 1.43 Å. O5 has 1 H at 0.98 Å, 1 C at 1.42 Å and 1 Ca at 2.40 Å. O6 has 1 C at 1.27 Å. O8 has 1 C at 1.26 Å and 1 Ca at 2.37 Å.", "In that form the strongest bonds, judged by their lengths, form separate CaH₂₈C₁₂O₁₇ and H₂O groups, and the shortest contact between those is H–O at 1.70 Å. That joins two of one kind of part, and not parts of different kinds. Between atoms other than H it is O–O at 2.67 Å.", "The other values and the later notes are of the crystal, and not of that form.", "No moments survive from a start with parallel spins.", "The band gap is indirect, from a point near k = (0, 0.67, 0) to Γ. The least direct gap lies at a point near k = (0.06, 0.23, −0.42). Here k is in the reciprocal axes of the conventional cell."]}, "run_times": {"relaxation_and_ground_state": ["The learned potential PET-MAD, first guess at the structure, which DFT may not use (64 atoms): 31 s on 4 vCPUs (Intel Xeon).", "r²SCAN+rVV10 single point, 2 runs (64 atoms, 18 k-points, spin-polarised): 13 to 16 s each on 16 vCPUs (AMD EPYC).", "r²SCAN+rVV10 relaxation, 6 runs (64 atoms): from 16 s (18 k-points, 7 steps) to 35 s (18 k-points, 12 steps) on 16 vCPUs (AMD EPYC), summing to 2.7 min.", "r²SCAN+rVV10 single point with band energies, 2 runs (64 atoms, 24 k-points): 23 s (bands at 31 k-points) and 33 s (bands at 54 k-points) on 16 vCPUs (AMD EPYC).", "Together these used 68 vCPU-minutes."]}}